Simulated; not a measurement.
{"formula": "Sr2TiO(PO4)2", "space_group": "Cc", "property": "point defect", "of": {"defect": "N on O's site", "site": ["O", "4a", 0.3774, 0.1349, 0.2853]}, "method": {"name": "HSE06 supercell at one k-point, with the atoms held where r²SCAN left them after a search in PBEsol, and corrected for its size", "program": "VASP 6.6.1, with our DFT code for the band gap and the permittivities, and pydefect 0.10.1 for the correction"}, "notes": ["Only the nearest neighbours are listed, so longer bonds may be left out.", "The remaining notes are on the crystal's structure and ground state.", "In a wide-gap oxide of Ti, V, Nb, Ta, Mo or W, the gap in r²SCAN is typically 0 to 15% below the measured edge of absorption, by our tests."], "caution": "Some of these results are doubtful; see the notes after them.", "structure": {"cell": {"a": 7.376, "b": 15.866, "c": 6.767, "beta": 120.54}, "sites": [["Sr", "4a", -0.0018, 0.0444, -0.0021], ["Sr", "4a", 0, 0.3758, 0.5], ["Ti", "4a", 0.2342, 0.2474, 0.2357], ["P", "4a", -0.0007, 0.1626, 0.5003], ["P", "4a", -0.0006, 0.4236, 0.0001], ["O", "4a", 0.0017, 0.2075, 0.0037], ["O", "4a", 0.11, 0.1068, 0.7135], ["O", "4a", 0.1219, 0.3643, 0.214], ["O", "4a", 0.1563, 0.2224, 0.4769], ["O", "4a", 0.1628, 0.4769, 0.9858], ["O", "4a", 0.3371, 0.0233, 0.5168], ["O", "4a", 0.3433, 0.2771, 0.0221], ["O", "4a", 0.3774, 0.1349, 0.2853], ["O", "4a", 0.3889, 0.3935, 0.7876]], "relaxed_in": "r²SCAN", "starting_structure": "a calculated one from the Materials Project"}, "values": {"host_band_gap_eV": 4.54, "stable_charges": null, "transition_levels": [{"charges": "+3/+2", "above_valence_band_eV": 0.2, "below_conduction_band_eV": 4.34}, {"charges": "+2/-1", "above_valence_band_eV": null, "below_conduction_band_eV": null}]}, "ground_state": {"method": "r²SCAN", "program": "our DFT code", "energy_above_hull_meV_per_atom": 0, "magnetic_order": "none"}, "notes_on_the_results": {"notes": ["Charges from +3 to −1 were calculated, in a supercell of 84 atoms whose images lie 9.8 Å apart. There, at one mean-value k-point, away from Γ, VASP relaxed 19 defect structures with PBEsol, and then, with r²SCAN, the best at each charge that the defect held. A relaxation stops, often at its first step in the second functional, once it is predicted to gain under 4 meV more in the first or 8 meV in the second, and that gain is counted. One that runs out of steps may have up to 50 meV left. The size correction (after Kumagai and Oba) uses a static permittivity of 12 to 22 by axis. Of three sites it is on the one that is lowest at a charge of −1, by 0.53 and 1.22 eV in PBEsol. Its other charges were started only there, and on another site its levels may differ. Of the nine sites that O has, only three were calculated.", "VASP then ran HSE06 on five of the defect's structures and on the perfect cell, with the atoms held. Those are the states that were stable in r²SCAN or might become so, and the hybrid hasn't tested any other charge. The valence-band top is the perfect cell's highest level, moved by r²SCAN's step from its k-point to the true top, and the gap of 4.5 eV is HSE06's by our DFT code.", "The study in r²SCAN has these doubts. The closed shell at a charge of +1 came out unstable beside a stable open one, from whose structure it wasn't started. So a lower form or spin of it may have been missed, and its energy and levels aren't settled. The hybrid ran only on its structures, so a level beside a charge of +1 isn't settled here either.", "As the Fermi level rises through the gap, the defect's charge seems to go from +3 to +2, then −1. (+3/+2) lies 0.20 eV above the valence-band top and 4.34 eV below the conduction-band bottom. (+2/−1) isn't settled, and came out 2.01 eV above the valence-band top and 2.53 eV below the conduction-band bottom. It takes more than one electron at once (negative U), and there the charge +1 lies 1.28 eV higher and 0 lies 0.22 eV higher.", "Counting from the valence-band top, the study from r²SCAN's energies, in the same gap, has (+3/+2) at 0.39 eV; (+2/−1) at 1.92 eV. Not all of that study's levels are settled.", "At a charge of −1, it has 1 P at 1.59 Å and 1 Ti at 1.85 Å, where O had 1 P at 1.57 Å and 1 Ti at 2.01 Å. At a charge of +2, with one unpaired electron and 87% of the atoms' spin on one N and one O, it has 1 O at 1.33 Å, 1 P at 1.74 Å and 1 Ti at 2.07 Å, where O had 1 P at 1.57 Å and 1 Ti at 2.01 Å, and lies 0.6 Å off the site, and one O atom has moved 0.9 Å towards the defect's site. At a charge of +3, it has 1 O at 1.25 Å and 1 Ti at 2.13 Å, where O had 1 P at 1.57 Å and 1 Ti at 2.01 Å (of which 1 P is now 1.78 Å away), and lies 0.7 Å off the site, and one O atom has moved 0.9 Å towards the defect's site.", "At a charge of +3, HSE06 leaves a force of 1.7 eV/Å, net of any in the perfect cell, on an atom, so that state might gain up to some tenths of an eV by relaxing.", "That near the valence-band top, and at so high a charge, (+3/+2) may not lie in the gap at all, given the error of the correction for the cell's size.", "In the study in r²SCAN, the last hole at a charge of +3 is bound hardly more deeply, if at all, than one that traps itself in the perfect crystal, which gains 0.93 eV with its self-interaction avoided. So it may belong or pass to the host, and that charge may not be stable. In such a compound of Ti, HSE06's gap may be too wide as well as too narrow, and the levels' depths err with it."], "on_the_method": {"known_error": "Only two deep acceptors' levels were checked, which were 0.06 and 0.13 eV deeper than measured."}}, "run_times": {"this_property": ["Our DFT code, r²SCAN single point (28 atoms, 36 k-points): 34 s on 4 vCPUs (Intel Xeon).", "Our DFT code, r²SCAN single point (28 atoms, 120 k-points): 10 s on 16 vCPUs (AMD EPYC).", "Our DFT code, HSE06 single point with band energies (28 atoms, 20 k-points, bands at 1 k-point): 56 s on 16 vCPUs (AMD EPYC).", "Our DFT code, r²SCAN single point with band energies (28 atoms, 60 k-points, bands at 4 k-points): 17 s on 16 vCPUs (Intel Xeon).", "Our DFT code, r²SCAN DFPT Γ-point phonons, permittivity and Born charges with their ground state (28 atoms, 36 k-points, further k-points of its own for the field's response): 4.5 min on 16 vCPUs (Intel Xeon).", "pydefect, finite-size charge corrections, 24 runs: 2 to 3 s each on 4 vCPUs (AMD EPYC), summing to 63 s.", "Its runs, timed or not, include those on the perfect crystal, and the semilocal search for the defect's structures."]}}